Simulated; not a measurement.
{"formula": "TiS2", "space_group": "R-3m", "property": "electronic permittivity and Born charges", "method": {"name": "HSE06 perturbation theory, with the ions held, on the structure from r²SCAN+rVV10", "program": "dft", "known_error": "In our tests of HSE06 on 19 crystals without moments, the electronic permittivity was typically 2% from the measured one, and at worst 35% too low."}, "notes": ["The indices and the reflectance, at normal incidence, hold well below the gap and above the vibrations, and the polarisability is by Clausius and Mossotti's relation. A single permittivity is a mean over directions, and the single index and the reflectance follow from the mean electronic permittivity. The principal indices are listed lowest first, and the birefringence is their spread.", "Tensors have x along a and y in the plane of a and b, and a Born tensor is that of the atom at its site's listed position, with a row for each direction of the field.", "The structure's stability wasn't tested in HSE06."], "caution": "Some of these results are doubtful; see the notes after them.", "structure": {"cell": {"a": 3.41, "c": 18.91}, "sites": [["Ti", "3a", 0, 0, 0], ["S", "6c", 0, 0, 0.4076]], "relaxed_in": "r²SCAN+rVV10", "starting_structure": "a calculated one from the Materials Project"}, "values": {"electronic_permittivity": 10.5, "refractive_index": 3.24, "principal_refractive_indices": [2.171, 3.653, 3.653], "birefringence": 1.482, "reflectance_below_the_gap": 0.279, "electronic_polarisability_Å3_per_formula_unit": 11.5, "electronic_permittivity_tensor": [[13.3, 0, 0], [0, 13.3, 0], [0, 0, 4.71]], "born_charges_e": [{"site": "Ti", "mean": 5.53, "tensor": [[7.56, 0, 0], [0, 7.56, 0], [0, 0, 1.49]]}, {"site": "S", "mean": -2.77, "tensor": [[-3.78, 0, 0], [0, -3.78, 0], [0, 0, -0.74]]}]}, "measured": ["Measured on TiS2 (P-3m1): electronic permittivity 13.7 (in the basal plane, infrared reflectivity).", "Measured on TiS2 (P-3m1): refractive index 3.79 (at 589 nm, only one index listed)."], "ground_state": {"method": "r²SCAN+rVV10", "program": "dft", "energy_above_hull_meV_per_atom": 27, "magnetic_order": "none"}, "notes_on_the_results": {"notes": ["Where the gap without exact exchange is narrow or closed, as it is here, HSE06's electronic permittivity can be far off.", "The remaining notes are on the crystal's structure and ground state.", "The crystal's relaxation moved far from the starting structure.", "The crystal lies 27 meV per atom above another structure of this formula, one from the Materials Project in space group P-3m1.", "In r²SCAN+rVV10, a gap as narrow as this crystal's is often half the real one, or less."]}, "run_times": {"this_property": ["HSE06 single point (3 atoms, 196 k-points): 9 s on 16 vCPUs (AMD EPYC).", "HSE06 DFPT permittivity and Born charges with their ground state (3 atoms, 196 k-points, 1,728-point k-mesh for the field's response in a reduced basis, 4×4×4 k-mesh for the exact exchange in that response): 3.8 min on 32 vCPUs (AMD EPYC).", "Together these used 2.1 vCPU-hours."]}}